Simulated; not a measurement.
{"formula": "ReB2", "space_group": "P6_3/mmc", "property": "sound speeds, the Debye temperature, and rough estimates of the thermal conductivity", "method": {"name": "Christoffel's equation for sound, starting from the crystal as relaxed in vdW-DF3-opt2", "program": "VASP 6.6.1", "run_in": "vdW-DF3-opt2", "by_quantity": ["Debye temperature, longitudinal speed of sound, transverse speed of sound: vdW-DF3-opt2, from the elastic constants"], "in_general": "The elastic constants, from strained cells in the ground state's own method, give the speeds and the Debye temperature. Cahill's model gives the conductivity of a glass, and Slack's formula a rough one for the crystal, with no scattering calculated and the anharmonicity guessed from Poisson's ratio. In our test on 51 measured crystals, with r²SCAN's elastic constants, Slack's was typically off by a factor of 2.6, either way. The ground state's own program gives the stresses. Our own scripts fit the elastic constants to them, and apply the published formulas."}, "values": {"longitudinal_sound_speed_of_a_polycrystal_in_km/s": 7.5, "shear_sound_speed_of_a_polycrystal_in_km/s": 4.67, "Debye_mean_of_the_sound_speeds_in_km/s": 5.11, "highest_sound_speed_in_any_direction_in_km/s": 9.0, "lowest_sound_speed_in_any_direction_in_km/s": 4.38, "acoustic_impedance_of_a_polycrystal_in_MRayl": 94.8, "Debye_temperature_from_the_elastic_constants_in_K": 729, "least_lattice_thermal_conductivity_at_300_K_by_Cahill's_model_in_W/(m_K)": 1.59, "lattice_thermal_conductivity_at_300_K_by_Slack's_formula_in_W/(m_K)": null}, "structure": {"cell": {"a": 2.902, "c": 7.489}, "sites": [["Re", "2c", "1/3", "2/3", 0.25], ["B", "4f", "1/3", "2/3", 0.5479]], "relaxed_in": "vdW-DF3-opt2", "starting_structure": "a measured one from the Crystallography Open Database"}, "notes_on_the_results": {"notes": ["Sound, from the elastic constants by VASP's vdW-DF3-opt2: in a polycrystal 7.50 km/s lengthwise and 4.67 in shear, from a bulk modulus of 345 GPa, a shear modulus of 275 GPa and a density of 12.64 g/cm³. Its acoustic impedance is 94.8 MRayl.", "The three waves' speeds in km/s are 7.15, 4.56 and 4.38 along a; 9.00, 4.56 and 4.56 along c. Over all directions they range from 4.38 to 9.00.", "Debye temperature: 729 K, from a mean speed of 5.11 km/s, which is over the single crystal's directions and weights the slowest waves most.", "Cahill's model gives 1.59 W/(m K) at 300 K for the conductivity that its lattice would have as a glass, which is roughly the least that it could have.", "In vdW-DF3-opt2 it is a metal, whose electrons carry and scatter heat, so Slack's estimate is left out."]}, "run_times": {"this_calculation": ["The learned potential PET-OMat, finite-difference Hessian to precondition DFT's relaxation, 4 runs (6 atoms): 9 to 10 s each on 4 vCPUs (AMD EPYC), summing to 38 s.", "VASP, vdW-DF3-opt2 relaxation in a fixed cell for the elastic constants, 4 runs (6 atoms, 4,761 k-points): from 2.3 min (2 steps) to 10 min (3 steps) on 16 vCPUs (AMD EPYC), summing to 24 min.", "Together these used 6.4 vCPU-hours."]}}